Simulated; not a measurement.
{"formula": "Li2PaO3", "space_group": "Cmmm", "property": "band gap", "method": {"name": "HSE06, without phonons or spin–orbit coupling", "program": "dft", "known_error": "We have no test on such magnets, and in our tests on four magnetic dioxides of actinides HSE06 missed the measured gap by 0.3 eV on average."}, "notes": ["Whether the gap is direct is judged in the zone of the magnetic cell, which is twice as large as the crystal's primitive cell and folds its bands.", "HSE06 with spin–orbit coupling isn't set up here for magnets.", "Spin–orbit coupling, which is left out, splits a partly filled f shell, and may change this gap markedly.", "The remaining notes are on the crystal's structure and ground state.", "Few compounds of Pa have been made, so a missing competing phase is likelier than usual.", "A partly filled 5f shell has several states in r²SCAN, and a calculation can end in one that is up to 0.1 eV per atom above the lowest, with another gap and another ranking of the magnetic orders.", "r²SCAN puts the filled 5f levels of protactinium too high and the empty ones too low, so the real gap may be much wider than r²SCAN's, as it was by 1.5 to 2 eV in our tests of three dioxides.", "The ground state's two gaps alone don't show whether spin–orbit coupling has inverted the bands.", "r²SCAN can choose the wrong magnetic order, or give one to a crystal that really has none."], "caution": "The crystal's structure or ground state is in some doubt; see the notes after the results.", "values": {"band_gap_eV": 1.58, "gap_type": "direct", "least_direct_gap_eV": 1.58, "band_gap_with_spin_orbit_eV": null, "sizes_of_the_largest_moments_within_atomic_spheres_μB": {"Pa": 0.76}}, "structure": {"cell": {"a": 4.52, "b": 9.616, "c": 3.588}, "sites": [["Li", "4i", 0, 0.159, 0], ["Pa", "2c", 0.5, 0, 0.5], ["O", "2d", 0, 0, 0.5], ["O", "4i", 0, 0.355, 0]], "relaxed_in": "r²SCAN", "starting_structure": "a calculated one from the Alexandria database"}, "ground_state": {"method": "r²SCAN", "program": "dft", "energy_above_hull_meV_per_atom": 45, "band_gap_eV": 0.43, "band_gap_with_spin_orbit_eV": 0.3, "magnetic_order": "antiferromagnetic"}, "notes_on_the_results": {"notes": ["The remaining notes are on the crystal's structure and ground state.", "The ground state's moments on protactinium are the spins alone, without the orbital moments that spin–orbit coupling brings. The real moments on protactinium, and their order, may be quite different, or they may vanish."]}, "run_times": {"this_property": ["HSE06 single point with band energies, 2 runs (12 atoms, 48 k-points, bands at 4 k-points, spin-polarised): 2.1 to 2.6 min each on 16 vCPUs (Intel Xeon).", "PBEsol+U single point, 2 runs (12 atoms, 18 k-points, spin-polarised): 11 to 12 s each on 4 vCPUs (Intel Xeon).", "PBEsol+U search for the lowest filling of the orbitals (12 atoms, 18 k-points, spin-polarised, light settings): 10 s on 4 vCPUs (Intel Xeon).", "Together these used 78 vCPU-minutes."]}}